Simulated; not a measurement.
{"formula": "SrHCl3", "space_group": "P2_1/c", "property": "effective masses", "method": {"name": "r²SCAN without spin–orbit coupling or phonons, as the bare bands' conductivity masses, averaged over each edge's carriers at 300 K", "program": "The DFT code and BoltzTraP2 26.3.1", "known_error": "We have no test on bands as narrow as its holes', whose masses depend strongly on the functional, and whose real carriers often hop as small polarons, while in our tests the electrons' masses of 12 semiconductors were 8% off HSE06's."}, "notes": ["A carrier's mass is the harmonic mean over directions.", "The distance to the next band is the least at one k-point, among the states within 0.1 eV of the edge.", "Coordinates of k are in the reciprocal axes of the conventional cell.", "The remaining notes are on the crystal's structure and ground state.", "The gap of a halide in r²SCAN is typically 25 to 35% too narrow, by our tests."], "structure": {"cell": {"a": 7.637, "b": 8.22, "c": 10.644, "beta": 134.23}, "sites": [["Sr", "4e", 0.1171, 0.1365, 0.2429], ["H", "4e", 0.2856, 0.5526, 0.156], ["Cl", "4e", 0.1175, 0.1623, 0.9695], ["Cl", "4e", 0.2863, 0.0036, 0.7759], ["Cl", "4e", 0.3284, 0.6347, 0.0095]], "relaxed_in": "r²SCAN", "starting_structure": "a calculated one from the Alexandria database"}, "values": {"electron_mass_mₑ": 0.44, "electron_masses_by_direction_mₑ": {"at 4° from [10−1]": 0.4, "along b": 0.45, "at 22° from [101]": 0.48}, "electron_density_of_states_mass_mₑ": 0.43, "effective_density_of_conduction_states_at_300_K_per_cm3": 7.2e+18, "conduction_bottom_at": "Γ", "distance_to_the_next_conduction_band_eV": 0.3, "hole_mass_mₑ": 4.8, "hole_masses_by_direction_mₑ": {"at 17° from a": 3.6, "along b": 5.3, "at 17° from the normal to the ab plane": 6.1}, "hole_density_of_states_mass_mₑ": 5.4, "effective_density_of_valence_states_at_300_K_per_cm3": 3.2e+20, "valence_top_at": "zone-boundary point k = (0.5, 0, 0)", "distance_to_the_next_valence_band_eV": 0.0}, "ground_state": {"method": "r²SCAN", "program": "dft", "energy_above_hull_meV_per_atom": 23, "magnetic_order": "none"}, "run_times": {"this_property": ["r²SCAN single point with band energies, 6 runs (20 atoms, 3×3×3 k-mesh): from 8 s (bands at 77 k-points) to 44 s (bands at 320 k-points) on 16 vCPUs, summing to 2.2 min.", "BoltzTraP2, band interpolation and Boltzmann transport (20 atoms, 10 bands, 598 irreducible k-points): 15 s on 4 vCPUs (Intel Xeon).", "Together these used 36 vCPU-minutes."]}}